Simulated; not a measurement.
{"formula": "CrUSe3", "space_group": "Pnma", "property": "magnetic ground state among collinear orders", "method": {"name": "r²SCAN", "program": "dft", "known_error": "On compounds of Ce, Yb and the actinides in our tests, it told rightly whether a magnet has a net moment or is an antiferromagnet in 29 of 41, and gave moments to 30 of 43 that have no magnetic order. Its competing phases and elements may have used any of our builds. Put on one zero, their energies agreed within 0.13 meV per atom in nine of ten, but about one magnetic run in fifty ended in another state."}, "notes": ["The moments are spins alone, and a site's is that within a sphere whose radius is about 0.4 of its atom's shortest bond.", "A label such as Se1 counts that element's sites, in the structure's order.", "The values with spin–orbit coupling rest on a further run, with no atom moved and the spins started along c. All the others leave it out. A small change in an actinide's spin doesn't show that the coupling matters little.", "The polarisation is averaged over about 0.1 eV.", "A partly filled 5f shell has several states in r²SCAN, and a calculation can end in one that is up to 0.1 eV per atom above the lowest, with another gap and another ranking of the magnetic orders.", "The moments on uranium are the spins alone, without the orbital moment, which opposes the spin and is usually as large or larger. The real moments on uranium, and their order, may be quite different, or they may vanish.", "The fillings of the 5f orbitals in these states weren't compared, so some of the difference between them may not be a coupling of the spins.", "Without a U, r²SCAN can turn an insulating sulfide or selenide with moments into a metal, as r²SCAN did GaV₄S₈ in our tests, though most such metals had no gap in HSE06 either.", "r²SCAN can give a metal moments that are too large, or that the real one lacks, and can choose the wrong order."], "caution": "Some of these results are doubtful; see the notes after them.", "structure": {"cell": {"a": 7.429, "b": 9.467, "c": 6.463}, "sites": [["Cr", "4a", 0, 0, 0], ["U", "4c", 0.114, 0.25, 0.4439], ["Se", "4c", 0.4624, 0.25, 0.637], ["Se", "8d", 0.1799, 0.5563, 0.6661]], "relaxed_in": "r²SCAN", "starting_structure": "a calculated one from the Materials Project"}, "values": {"magnetic_order": "ferromagnetic", "kind_of_order_is_decided_in_this_method": true, "net_moment_μB_per_formula_unit": 6.0, "magnetisation_T": 0.62, "site_moments_μB": {"Cr": 3.26, "U": 2.4, "Se1": -0.09, "Se2": -0.09}, "spin_polarisation_at_fermi_level_percent": 100, "whole_band_gap_of_the_insulating_spin_eV": 1.72, "with_spin_orbit": {"sizes_of_spin_moments_μB": {"Cr": 3.28, "U": 2.24}, "net_spin_moment_μB_per_formula_unit": 5.89}, "without_it_on_the_same_k_points": {"sizes_of_spin_moments_μB": {"Cr": 3.26, "U": 2.4}, "net_spin_moment_μB_per_formula_unit": 6.0}, "list_of_orders": [{"order": "parallel spins", "energy_meV_per_magnetic_atom": 0}, {"order": "spins opposed in none of the Cr–U pairs at 3.74 Å, half at 3.81 Å, half of the U–U pairs at 4.48 Å, none of the Cr–Cr pairs at 4.73 Å, half at 4.92 Å and none of the Cr–U pairs at 5.15 Å", "energy_meV_per_magnetic_atom": 39}, {"order": "spins opposed in 1/4 of the Cr–U pairs at 3.74 Å, 1/4 at 3.81 Å, none of the U–U pairs at 4.48 Å, half of the Cr–Cr pairs at 4.73 Å, half at 4.92 Å and 1/4 of the Cr–U pairs at 5.15 Å", "energy_meV_per_magnetic_atom": 46}, {"order": "spins opposed in half of the Cr–U pairs at 3.74 Å, half at 3.81 Å, none of the U–U pairs at 4.48 Å, all of the Cr–Cr pairs at 4.73 Å, none at 4.92 Å and half of the Cr–U pairs at 5.15 Å", "energy_meV_per_magnetic_atom": 49}, {"order": "Cr opposed to U (spins opposed in all of the Cr–U pairs at 3.74 Å, all at 3.81 Å, none of the U–U pairs at 4.48 Å, none of the Cr–Cr pairs at 4.73 Å, none at 4.92 Å and all of the Cr–U pairs at 5.15 Å)", "energy_meV_per_magnetic_atom": 70}]}, "ground_state": {"method": "r²SCAN", "program": "dft", "energy_above_hull_meV_per_atom": 0}, "notes_on_the_results": {"notes": ["By their coarse meshes of k-points, the list's energies can be several meV off.", "The pairs that Se bridges at over 140° are U–Se–U at 6.08 Å (152°).", "This is the lowest state found from 12 collinear starts. The list's distances and energies, per Cr or U atom, are from rougher runs with fewer k-points, on the structure relaxed from parallel spins. With the two compared states relaxed and with the full k-points, the best other state lies 37 meV per Cr or U atom higher. The list leaves out further states, from +50 up.", "It is a half-metal, with its gap in the minority spin. r²SCAN puts the filled 5f levels of uranium too high and the empty ones too low, which can close a gap, and then makes its magnetic order and spin polarisation unreliable."]}}